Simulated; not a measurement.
{"formula": "BaDy2NiO5", "space_group": "Immm", "property": "altermagnetism and spin splitting", "method": {"name": "r²SCAN+U (U = 2.4 eV on Ni)", "program": "our DFT code", "known_error": "Its classing of a given order agreed with a second analysis for all 137 antiferromagnets in our tests, so it is as sure as the calculated order and structure."}, "notes": ["These values belong to the calculated collinear order, which may well not be the real one, and another order would have others.", "The class leaves out the moments of the 4f electrons that are held in the core, and so holds only while those have no order of their own.", "The remaining notes are on the crystal's structure and ground state.", "Dy is calculated as trivalent, with its 4f electrons held in the core, so their moment and levels are left out. Its PAW file is pslibrary's, regenerated with an added f projector that was set by agreement with VASP.", "In our tests on oxides of divalent Mn or Ni, the gap in r²SCAN with a U was mostly too narrow, by up to 1.8 eV.", "r²SCAN+U can choose the wrong magnetic order, or give one to a crystal that really has none."], "values": {"is_altermagnet_without_4f_moments": false, "largest_spin_moment_within_a_sphere_without_4f_moments_μB": 1.6}, "structure": {"cell": {"a": 3.765, "b": 5.754, "c": 11.338}, "sites": [["Ba", "2a", 0, 0, 0], ["Dy", "4j", 0.5, 0, 0.2971], ["Ni", "2c", 0.5, 0.5, 0], ["O", "2d", 0.5, 0, 0.5], ["O", "8l", 0, 0.2399, 0.3505]], "relaxed_in": "r²SCAN+U (U = 2.4 eV on Ni)", "starting_structure": "a measured one from the Crystallography Open Database"}, "ground_state": {"method": "r²SCAN+U", "program": "our DFT code", "energy_above_hull_meV_per_atom": 5, "magnetic_order_without_4f_moments": "antiferromagnetic"}, "notes_on_the_results": {"notes": ["In the calculated order, spins are opposed in all of the Ni–Ni pairs at 3.77 Å. The real crystal's pattern can be another.", "It isn't an altermagnet, since a translation takes one spin's atoms to the other's, which makes the two spins' bands the same at every k-point. None of the orders that were searched is one."]}}